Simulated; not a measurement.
{"formula": "C38H34N6O2", "space_group": "P-1", "property": "orbital make-up of the electronic states", "method": {"name": "r²SCAN+rVV10, with Löwdin's projections of the states", "program": "our DFT code", "known_error": "In our tests on 61 crystals, our DFT code and VASP agreed within 0.05 eV on a centre and 1 point on a share nine times in ten, but another choice of orbitals often changes a share by 10 to 60% of itself, and typically moves a centre by 0.1 eV, or by 0.3 for an early metal's d and 0.7 for a metal's p."}, "notes": ["Our DFT code projects the states on free atoms' orbitals, made orthogonal by Löwdin's method, and our own script averages over energy, so counts and shares are approximate.", "A shell's centre is the mean energy of the middle 80% of its filled states, over all its element's atoms, and its marks are the means around their 10% and 90% points. Its count includes its share of the bonds, so a formally empty shell has one too.", "Energies are from the valence-band top, and states are counted down to −12 eV. A shell may have gaps between its marks, so its centre is a mean and needn't be a level. Weight in a distant band can pull a mark far out, and the centre too.", "The shares of the highest filled and the lowest empty state are means over any states that are degenerate with them. Those within 0.3 eV can differ, since a flatter band nearby can outweigh that state.", "The rest of the states lies in shells that aren't named, such as most elements' outer s, or in no orbital, as between the atoms."], "caution": "Some of these results are doubtful; see the notes after them.", "values": {"filled_shells": {"C 2p": {"electrons_per_atom": 2.7, "centre_eV": -6.02, "lower_mark_eV": -10.0, "upper_mark_eV": -2.5}, "H 1s": {"electrons_per_atom": 0.6, "centre_eV": -6.82, "lower_mark_eV": -9.9, "upper_mark_eV": -3.9}, "O 2p": {"electrons_per_atom": 4.6, "centre_eV": -4.65, "lower_mark_eV": -8.6, "upper_mark_eV": -2.1}, "N 2p": {"electrons_per_atom": 3.3, "centre_eV": -5.06, "lower_mark_eV": -8.5, "upper_mark_eV": -2.7}}, "shares_within_0.3_eV_of_the_valence_band_top_percent": {"C 2p": 67, "N 2p": 31, "the rest": 2}, "shares_within_0.3_eV_of_the_conduction_band_bottom_percent": {"C 2p": 72, "N 2p": 25, "H 1s": 1, "the rest": 3}, "shares_of_the_highest_filled_state_percent": {"C 2p": 66, "N 2p": 32, "O 2p": 1, "the rest": 2}, "shares_of_the_lowest_empty_state_percent": {"C 2p": 73, "N 2p": 23, "H 1s": 1, "the rest": 3}}, "structure": {"cell": {"a": 9.214, "b": 9.127, "c": 9.405, "alpha": 103.16, "beta": 90.52, "gamma": 94.2}, "sites": [["C", "2i", 0.0026, 0.3009, 0.2447], ["C", "2i", 0.0089, 0.4578, 0.2807], ["C", "2i", 0.1087, 0.227, 0.3017], ["C", "2i", 0.1139, 0.7948, 0.8553], ["C", "2i", 0.1204, 0.54, 0.3721], ["C", "2i", 0.2081, 0.6442, 0.0137], ["C", "2i", 0.2236, 0.2138, 0.8456], ["C", "2i", 0.2214, 0.3094, 0.3909], ["C", "2i", 0.2274, 0.4663, 0.4263], ["C", "2i", 0.2105, 0.9538, 0.4993], ["C", "2i", 0.3131, 0.5621, 0.0549], ["C", "2i", 0.3481, 0.6864, 0.8176], ["C", "2i", 0.3676, 0.1778, 0.8262], ["C", "2i", 0.3677, 0.0578, 0.0388], ["C", "2i", 0.4347, 0.0872, 0.9132], ["C", "2i", 0.4417, 0.2217, 0.713], ["C", "2i", 0.4309, 0.973, 0.1233], ["C", "2i", 0.4423, 0.5411, 0.9772], ["C", "2i", 0.4558, 0.6049, 0.8546], ["H", "2i", 0.0728, 0.4818, 0.7606], ["H", "2i", 0.0662, 0.8536, 0.9563], ["H", "2i", 0.1025, 0.1043, 0.2756], ["H", "2i", 0.1072, 0.6646, 0.0706], ["H", "2i", 0.1229, 0.6618, 0.4028], ["H", "2i", 0.1678, 0.8775, 0.8021], ["H", "2i", 0.1454, 0.894, 0.402], ["H", "2i", 0.1381, 1.0183, 0.5765], ["H", "2i", 0.2652, 0.1053, 0.0711], ["H", "2i", 0.3049, 0.2525, 0.4339], ["H", "2i", 0.2922, 0.5164, 0.1498], ["H", "2i", 0.2915, 0.0332, 0.4673], ["H", "2i", 0.3153, 0.5306, 0.4959], ["H", "2i", 0.3539, 0.7417, 0.7273], ["H", "2i", 0.3554, 0.8104, 0.5058], ["H", "2i", 0.3768, 0.9541, 0.2203], ["H", "2i", 0.4492, 0.406, 0.2125], ["O", "2i", 0.2776, 0.853, 0.5687], ["N", "2i", 0.1025, 0.2417, 0.8633], ["N", "2i", 0.227, 0.7063, 0.897], ["N", "2i", 0.5083, 0.2601, 0.6211]], "relaxed_in": "r²SCAN+rVV10", "starting_structure": "a measured one from the Crystallography Open Database"}, "ground_state": {"method": "r²SCAN+rVV10", "program": "our DFT code", "energy_above_hull_meV_per_atom": 233, "magnetic_order": "none"}, "notes_on_the_results": {"notes": ["What a shell has below the lowest energy that is counted, as in the 2s bands of N, O and F, is left out, so its count can be short. That limit may run through a band here, so the marks and centres of C 2p may depend on it.", "The remaining notes are on the crystal's structure and ground state.", "Its volume ends 5% smaller than in the measured structure from which it began. The calculation leaves out thermal and zero-point expansion.", "In our tests on crystals of molecules, so narrow a gap in r²SCAN+rVV10 was typically 25 to 40% narrower than HSE06's, which may itself be too narrow."]}, "run_times": {"this_property": ["Our DFT code, r²SCAN+rVV10 single point with density of states (80 atoms, 4×4×4 k-mesh, 252-point k-mesh for the density of states): 4.3 min on 16 vCPUs (Intel Xeon)."]}}